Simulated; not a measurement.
{"formula": "CaCu2In", "space_group": "Pnma", "property": "plasma frequency and Fermi velocity", "method": {"name": "r²SCAN", "program": "The DFT code and BoltzTraP2 26.3.1", "known_error": "In our tests on 28 metals, its plasma frequencies missed the measured ones by 13% in the median and were mostly too high, most of all in the magnets Fe and FeSn, at 1.7 and 2.6 times the measured."}, "notes": ["BoltzTraP2 interpolated the bands from 300 irreducible k-points. The sums over the Fermi surface are at 300 K, without spin–orbit coupling. The plasma frequency is Drude's, unscreened. All electrons are taken to have one mean free path λ, which isn't calculated. Correlations that make electrons heavier are left out."], "caution": "The crystal's structure or ground state is in some doubt; see the notes after the results.", "structure": {"cell": {"a": 7.238, "b": 6.525, "c": 6.864}, "sites": [["Ca", "4c", 0.0078, 0.25, 0.1618], ["Cu", "8d", 0.1567, 0.0625, 0.5469], ["In", "4c", 0.3465, 0.25, 0.814]], "relaxed_in": "r²SCAN", "starting_structure": "a guess, made by putting other elements into a known structure and scaling its cell"}, "values": {"plasma_frequency_eV": 3.56, "rms_fermi_velocity_1e5_m_per_s": 5.84, "resistivity_times_mean_free_path_1e-16_ohm_m2": 24.3, "lowest_plasma_frequency_eV": 3.24, "highest_plasma_frequency_eV": 4.06, "resistivity_times_mean_free_path_along_best_axis_1e-16_ohm_m2": 20.0, "resistivity_times_mean_free_path_along_worst_axis_1e-16_ohm_m2": 27.7}, "ground_state": {"method": "r²SCAN", "program": "dft", "energy_above_hull_meV_per_atom": 96, "magnetic_order": "none"}, "notes_on_the_results": {"notes": ["The plasma frequency is 4.06 eV along b, 3.32 along a and 3.24 along c, with a root mean square of 3.56. On their own k-mesh, these sums have 0.29 states per eV and atom at the Fermi level.", "The resistivity times λ is 20.0 × 10⁻¹⁶ Ω m² along b, 26.8 along a and 27.7 along c, with a harmonic mean of 24.3.", "The remaining notes are on the crystal's structure and ground state.", "The crystal's relaxation moved far from the starting structure.", "Another structure of this formula, one from Alexandria in space group Pmma, lies 68 meV per atom below the crystal."]}, "run_times": {"this_property": ["r²SCAN single point with band energies, 5 runs (16 atoms, 150 k-points): from 24 s (bands at 54 k-points) to 1.7 min (bands at 320 k-points) on 16 vCPUs (Intel Xeon), summing to 4.4 min.", "BoltzTraP2, band interpolation and Boltzmann transport, 3 runs (16 atoms): from 4 s (10 bands, 126 irreducible k-points) to 7 s (10 bands, 300 irreducible k-points) on 4 vCPUs (AMD EPYC), summing to 17 s.", "Together these used 71 vCPU-minutes."]}}